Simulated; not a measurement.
{"formula": "Zn2GeSiN4", "space_group": "I-42m", "property": "phonon spectrum", "method": {"name": "harmonic phonons by finite displacements in r²SCAN", "program": "The DFT code for the forces and phonopy 4.13 for the interpolation, with our own scripts for the force constants and sums", "known_error": "In our tests of r²SCAN on insulators without moments, the highest optical frequency at Γ, without any longitudinal shift, was typically 1.3% from the measured one (91 crystals) and the entropy at 298 K 1.2% (62), with nine in ten within about 6 and 4%, but one soft polar mode was 30% too low."}, "notes": ["The force constants are from frozen waves at 10 distinct wavevectors, on a superlattice that is at least 12 Å across.", "The LO–TO splitting is from Born charges and ε∞ found by perturbation theory with r²SCAN.", "The optical frequencies at Γ are without the shift of the longitudinal modes.", "The sums over the modes are given whether or not the crystal survives to each temperature, and leave out anharmonicity and thermal expansion.", "An instability between the calculated wavevectors could be missed, as could a weak one to a uniform strain.", "The Debye temperature is that of a Debye spectrum with the same mean frequency, and can lie far from the usual one, which rests on the sound waves.", "The dispersion's lines are in the reciprocal axes of the conventional cell, and run from Γ up to the wave that doubles the primitive cell. A point with * is interpolated, which is least sure for the lowest branches, and can make a real mode imaginary. At ζ = 0 the longitudinal modes have their shift for that direction.", "Wavevectors q are in the reciprocal axes of the conventional cell.", "The remaining notes are on the crystal's structure and ground state.", "The gap in r²SCAN is typically 20 to 30% too narrow, by our tests."], "caution": "The crystal's structure or ground state is in some doubt; see the notes after the results.", "structure": {"cell": {"a": 4.309, "c": 9.227}, "sites": [["Zn", "4d", 0, 0.5, 0.25], ["Ge", "2a", 0, 0, 0], ["Si", "2b", 0, 0, 0.5], ["N", "8i", 0.2383, 0.2383, 0.3919]], "relaxed_in": "r²SCAN", "starting_structure": "a calculated one from the Alexandria database"}, "values": {"has_imaginary_modes": false, "highest_frequency_cm-1": 882, "optical_frequencies_at_gamma_cm-1": [186, 186, 199, 203, 203, 274, 373, 425, 425, 534, 534, 569, 619, 619, 664, 667, 692, 755, 755, 779, 788], "highest_longitudinal_frequency_at_gamma_cm-1": 882, "frequencies_at_zone_boundary_cm-1": {"q = (1/2, 1/2, 0)": [127, 135, 144, 149, 166, 190, 208, 210, 278, 390, 421, 449, 484, 510, 576, 611, 628, 672, 678, 680, 760, 760, 799, 821], "q = (0, 0, 1)": [127, 127, 162, 162, 183, 190, 190, 223, 237, 345, 447, 447, 531, 531, 563, 612, 612, 661, 700, 704, 757, 757, 796, 860], "q = (1/2, 0, 1/2)": [139, 146, 160, 164, 180, 190, 252, 259, 282, 365, 392, 401, 530, 537, 596, 599, 625, 661, 671, 697, 746, 783, 817, 846]}, "dispersion_cm-1": {"(ζ, 0, 0)": {"ζ = 0": [0, 0, 0, 186, 186, 199, 203, 204, 274, 373, 425, 450, 534, 569, 571, 619, 638, 664, 667, 692, 755, 779, 788, 882], "ζ = 1/4*": [82, 100, 130, 176, 188, 193, 215, 219, 275, 372, 417, 427, 530, 547, 586, 614, 629, 663, 676, 689, 751, 783, 795, 873], "ζ = 1/2": [133, 143, 166, 167, 179, 185, 257, 261, 275, 367, 394, 401, 523, 542, 591, 606, 623, 659, 675, 694, 746, 789, 808, 851], "ζ = 3/4*": [128, 142, 166, 169, 187, 189, 211, 238, 262, 346, 428, 433, 525, 545, 556, 610, 626, 659, 679, 703, 753, 784, 813, 835], "ζ = 1": [127, 127, 162, 162, 183, 190, 190, 223, 237, 345, 447, 447, 531, 531, 563, 612, 612, 661, 700, 704, 757, 757, 796, 860]}, "(ζ, ζ, 0)": {"ζ = 0": [0, 0, 0, 186, 186, 199, 203, 204, 274, 373, 425, 450, 534, 569, 571, 619, 638, 664, 667, 692, 755, 779, 788, 882], "ζ = 1/8*": [45, 70, 109, 182, 192, 192, 200, 215, 276, 373, 427, 430, 528, 558, 579, 622, 630, 664, 674, 691, 755, 779, 786, 879], "ζ = 1/4": [87, 133, 169, 171, 174, 175, 196, 254, 281, 376, 395, 434, 513, 541, 585, 608, 637, 668, 677, 684, 756, 769, 791, 865], "ζ = 3/8*": [119, 143, 150, 158, 183, 192, 202, 214, 282, 387, 404, 444, 494, 521, 584, 595, 644, 675, 675, 678, 758, 758, 797, 839], "ζ = 1/2": [127, 135, 144, 149, 166, 190, 208, 210, 278, 390, 421, 449, 484, 510, 576, 611, 628, 672, 678, 680, 760, 760, 799, 821]}, "(0, 0, ζ)": {"ζ = 0": [0, 0, 0, 186, 186, 199, 203, 203, 274, 406, 425, 425, 534, 534, 569, 619, 619, 664, 692, 729, 755, 755, 779, 866], "ζ = 1/4*": [45, 45, 67, 183, 183, 197, 201, 201, 272, 399, 428, 428, 533, 533, 569, 618, 618, 664, 693, 725, 755, 755, 782, 865], "ζ = 1/2": [85, 85, 131, 176, 176, 191, 197, 197, 266, 380, 436, 436, 533, 533, 566, 616, 616, 662, 695, 716, 756, 756, 789, 863], "ζ = 3/4*": [114, 114, 167, 167, 185, 187, 192, 192, 254, 357, 444, 444, 532, 532, 564, 613, 613, 661, 698, 708, 757, 757, 794, 861], "ζ = 1": [127, 127, 162, 162, 183, 190, 190, 223, 237, 345, 447, 447, 531, 531, 563, 612, 612, 661, 700, 704, 757, 757, 796, 860]}}, "density_of_states": {"bin_width_cm-1": 50, "percent_of_modes": [0, 1, 8, 17, 6, 6, 0, 5, 7, 1, 7, 5, 8, 11, 2, 9, 6, 1]}, "mean_frequency_cm-1": 456, "mean_frequency_by_element_cm-1": {"Zn": 198, "Ge": 275, "Si": 512, "N": 617}, "debye_temperature_of_the_mean_frequency_K": 875, "widest_gap_cm-1": 54, "branch_groups": [{"branches": 9, "range_cm-1": [0, 291], "kinetic_energy_percent": {"Zn": 61, "Ge": 27}}, {"branches": 3, "range_cm-1": [345, 450], "kinetic_energy_percent": {"Si": 47, "N": 33, "Zn": 11}}, {"branches": 5, "range_cm-1": [484, 645], "kinetic_energy_percent": {"N": 89}}, {"branches": 3, "range_cm-1": [658, 729], "kinetic_energy_percent": {"N": 92}}, {"branches": 4, "range_cm-1": [746, 882], "kinetic_energy_percent": {"N": 77, "Si": 21}}], "zero_point_energy_meV_per_atom": 84.8, "vibrational_free_energy_meV_per_atom": {"50 K": 85, "100 K": 84, "200 K": 78, "298 K": 65, "600 K": -5, "1000 K": -150}, "vibrational_entropy_J_per_K_mol_atoms": {"50 K": 0.6, "100 K": 3.1, "200 K": 9.2, "298 K": 14.9, "600 K": 28.7, "1000 K": 40.5}, "isochoric_heat_capacity_J_per_K_mol_atoms": {"50 K": 1.8, "100 K": 5.9, "200 K": 12.2, "298 K": 16.6, "600 K": 22.1, "1000 K": 23.9}, "isochoric_specific_heat_at_298_K_J_per_g_K": 0.463, "mean_on_site_force_constant_N_per_m": {"Zn": 186, "Ge": 417, "Si": 507, "N": 336}, "rms_displacement_along_one_axis_at_298_K_Å": {"Zn": 0.067, "Ge": 0.054, "Si": 0.054, "N": 0.061}, "rms_displacement_along_one_axis_at_0_K_Å": {"Zn": 0.039, "Ge": 0.033, "Si": 0.039, "N": 0.048}, "rms_displacement_by_axis_at_298_K_Å": {"Zn": {"c": 0.061, "perpendicular to c": 0.07}, "Ge": {"c": 0.055, "perpendicular to c": 0.053}, "Si": {"c": 0.055, "perpendicular to c": 0.053}, "N": {"c": 0.062, "perpendicular to c": 0.061}}}, "ground_state": {"method": "r²SCAN", "program": "dft", "energy_above_hull_meV_per_atom": 73, "magnetic_order": "none"}, "notes_on_the_results": {"notes": ["The zone's boundary is listed only where a wave doubles the cell. The softest mode there has 94% of its kinetic energy on Zn, and moves the atoms mostly perpendicular to c. Zn moves furthest.", "The remaining notes are on the crystal's structure and ground state.", "Another structure of this formula, one from the Materials Project in space group P2_1, lies 67 meV per atom below the crystal."]}, "run_times": {"this_property": ["r²SCAN single point, 11 runs (8 atoms, 256 k-points): 10 to 27 s each on 4 vCPUs (AMD EPYC), summing to 3.9 min.", "r²SCAN single point, 67 runs: from 8 s (16 atoms, 128 k-points) to 24 s (32 atoms, 64 k-points) on 16 vCPUs, summing to 17 min.", "r²SCAN DFPT permittivity and Born charges with their ground state (8 atoms, 200 k-points, further k-points of its own for the field's response): 18 s on 4 vCPUs (AMD EPYC).", "phonopy, phonon spectrum and thermal properties from given force constants (8 atoms): 4 s on 4 vCPUs (AMD EPYC).", "phonopy, phonon density of states from given force constants (8 atoms): 3 s on 4 vCPUs (AMD EPYC).", "phonopy, phonon dispersion from given force constants (8 atoms): 1 s on 4 vCPUs (AMD EPYC).", "Together these used 4.8 vCPU-hours."]}}